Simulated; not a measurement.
{"formula": "LuMnO3", "space_group": "P6_3cm", "property": "the elastic constants, and the bulk, shear and Young's moduli", "method": {"name": "small strains, starting from the crystal as relaxed in r²SCAN+rVV10", "program": "our DFT code", "run_in": "r²SCAN+rVV10", "as_run": ["Our DFT code strained the relaxed crystal, in r²SCAN+rVV10."], "in_general": "The cell is strained slightly along each independent direction, its atoms are relaxed, and the elastic constants are read from the stresses, in the ground state's own method and magnetic order. The moduli are Hill's means for a dense polycrystal at 0 K. They say how a perfect crystal gives at first, and nothing of when it yields or breaks. Our DFT code, VASP or ABINIT gives the forces and stresses, and our own scripts fit the constants to them. Outside our DFT code they also relax the atoms, and they correct VASP's stress for its cutoff."}, "notes": ["Our DFT code strained the relaxed crystal, in r²SCAN+rVV10."], "values": {"bulk_modulus_in_GPa": 182, "shear_modulus_in_GPa": 80, "Young's_modulus_in_GPa": 210}, "structure": {"cell": {"a": 5.983, "c": 11.373}, "sites": [["Lu", "2a", 0, 0, 0], ["Lu", "4b", "1/3", "2/3", 0.0476], ["Mn", "6c", 0.3336, 0, 0.2772], ["O", "2a", 0, 0, 0.3023], ["O", "4b", "1/3", "2/3", 0.256], ["O", "6c", 0.3029, 0, 0.1132], ["O", "6c", 0.3632, 0, 0.4408]], "relaxed_in": "r²SCAN+rVV10", "starting_structure": "a measured one from the Crystallography Open Database"}, "notes_on_the_results": {"notes": ["Elastic constants in GPa (atoms relaxed under strains of about 1%, x along a and y in the plane of a and b, averaged over magnetic domains): C₁₁ = 244, C₁₂ = 131, C₁₃ = 136, C₃₃ = 372, C₄₄ = 105.", "A polycrystal, by Hill's mean: bulk modulus 182 GPa, shear modulus 80.3 GPa, Young's modulus 210 GPa, Poisson's ratio 0.31."], "on_the_method": {"caveats": ["Its ground state is ferrimagnetic by opposed spins, unequal in size or number, on sites that are all alike in the starting structure."]}}, "run_times": {"this_calculation": ["Our DFT code, r²SCAN+rVV10 relaxation in a fixed cell for the elastic constants, 7 runs (30 atoms, 180 k-points, spin-polarised): from 2.1 min (2 steps) to 11 min (5 steps) on 16 vCPUs, summing to 40 min."]}}